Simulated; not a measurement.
{"formula": "Rb4Mg3F10", "space_group": "I4/mmm", "property": "orbital make-up of the electronic states", "method": {"name": "r²SCAN, with Löwdin's projections of the states", "program": "our DFT code", "known_error": "In our tests on 61 crystals, our DFT code and VASP agreed within 0.05 eV on a centre and 1 point on a share nine times in ten, but another choice of orbitals often changes a share by 10 to 60% of itself, and typically moves a centre by 0.1 eV, or by 0.3 for an early metal's d and 0.7 for a metal's p."}, "notes": ["Our DFT code projects the states on free atoms' orbitals, made orthogonal by Löwdin's method, and our own script averages over energy, so counts and shares are approximate.", "A shell's centre is the mean energy of the middle 80% of its filled states, over all its element's atoms, and its marks are the means around their 10% and 90% points. Its count includes its share of the bonds, so a formally empty shell has one too.", "What a shell has below the lowest energy that is counted, as in the 2s bands of N, O and F, is left out, so its count can be short.", "Energies are from the valence-band top, and states are counted down to −12 eV, or −17 for Rb 4p. A shell may have gaps between its marks, so its centre is a mean and needn't be a level. Weight in a distant band can pull a mark far out, and the centre too.", "The shares of the highest filled and the lowest empty state are means over any states that are degenerate with them. Those within 0.3 eV can differ, since a flatter band nearby can outweigh that state.", "These states are calculated without spin–orbit coupling, which would split Rb 4p.", "The remaining notes are on the crystal's structure and ground state.", "The gap of a halide in r²SCAN is typically 25 to 35% too narrow, by our tests."], "caution": "Some of these results are doubtful; see the notes after them.", "structure": {"cell": {"a": 4.057, "c": 30.031}, "sites": [["Rb", "4e", 0, 0, 0.2965], ["Rb", "4e", 0, 0, 0.4323], ["Mg", "2a", 0, 0, 0], ["Mg", "4e", 0, 0, 0.1353], ["F", "4c", 0, 0.5, 0], ["F", "4e", 0, 0, 0.0676], ["F", "4e", 0, 0, 0.2016], ["F", "8g", 0, 0.5, 0.1354]], "relaxed_in": "r²SCAN", "starting_structure": "a calculated one from the Alexandria database"}, "values": {"filled_shells": {"Rb 4p": {"electrons_per_atom": 6.0, "centre_eV": -6.6, "lower_mark_eV": -7.0, "upper_mark_eV": -5.8}, "F 2p": {"electrons_per_atom": 5.8, "centre_eV": -1.0, "lower_mark_eV": -2.4, "upper_mark_eV": -0.2}}, "shares_within_0.3_eV_of_the_valence_band_top_percent": {"F 2p": 98, "the rest": 2}, "shares_within_0.3_eV_of_the_conduction_band_bottom_percent": {"F 2p": 3, "the rest": 97}, "shares_of_the_highest_filled_state_percent": {"F 2p": 99, "the rest": 1}, "shares_of_the_lowest_empty_state_percent": {"F 2p": 1, "the rest": 99}}, "ground_state": {"method": "r²SCAN", "program": "our DFT code", "energy_above_hull_meV_per_atom": 0, "magnetic_order": "none"}, "notes_on_the_results": {"notes": ["The highest energy at which Rb 4p holds most of the states is −6.08 eV, and the next band begins 2.45 eV above that.", "The rest of the states lies in shells that aren't named, such as most elements' outer s, or in no orbital, as between the atoms. At the conduction-band bottom it is so large that the named shells are a poor description. Most metals' empty p shells aren't projected on, so their neighbours' counts and shares take in part of that weight."]}, "run_times": {"this_property": ["Our DFT code, r²SCAN single point with density of states (17 atoms, 6×6×6 k-mesh, 14×14×14 k-mesh for the density of states): 38 s on 16 vCPUs (Intel Xeon)."]}}